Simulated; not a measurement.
{"formula": "ErSnGe", "space_group": "Cmcm", "property": "Mössbauer parameters", "of": {"nucleus": "119Sn"}, "method": {"name": "r²SCAN", "program": "our DFT code", "known_error": "In our tests its isomer shifts missed 27 measured ones by 0.12 mm/s on average, and its splittings were typically a quarter off, and too large for tin(II)."}, "notes": ["The parameters are for atoms at rest. Velocities are for the γ ray of 23.87 keV. The splitting has the sign of eQVzz, for the excited level's tabulated quadrupole moment Q of −132 mb (Stone, IAEA, INDC(NDS)-0833, 2021).", "The isomer shift is against CaSnO₃ or SnO₂, from the density at the nucleus by a straight line that is fitted to the measured shifts of 27 sites. How well it ranks similar crystals hasn't been tested. Any hyperfine field from the 4f moments of Er is left out.", "Spin–orbit coupling is left out, which can move the gradients at and beside Sn. In our tests it moved some heavy elements' by next to nothing, and Bi's in Bi₂Se₃ by over half.", "The remaining notes are on the crystal's structure and ground state.", "Er is calculated as trivalent, with its 4f electrons held in the core, so their moment and levels are left out. Its PAW file is pslibrary's, regenerated with an added f projector that was set by agreement with VASP.", "The ground state's values with spin–orbit coupling are our DFT code's without it, plus the changes that VASP finds in r²SCAN, since our DFT code can't add it with our PAW files that hold 4f electrons in the core."], "structure": {"cell": {"a": 4.226, "b": 16.315, "c": 4.017}, "sites": [["Er", "4c", 0, 0.095, 0.25], ["Sn", "4c", 0, 0.7443, 0.25], ["Ge", "4c", 0, 0.4481, 0.25]], "relaxed_in": "r²SCAN", "starting_structure": "a calculated one from the Materials Project"}, "values": {"sites": {"Sn": {"isomer_shift_mm_per_s": 2.07, "quadrupole_splitting_mm_per_s": 1.39, "Vzz_1e21_V_per_m2": -16.7, "asymmetry": 0.13, "Vzz_axis": "along b"}}}, "ground_state": {"method": "r²SCAN", "program": "our DFT code", "energy_above_hull_meV_per_atom": 0, "magnetic_order_without_4f_moments": "none"}, "notes_on_the_results": {"notes": ["By Löwdin's projections, Sn's valence shell holds 1.37 s and 2.70 p electrons, of which the p orbital along the axis of Vzz holds 1.07 electrons, and the two across it 0.81 each on average. These counts move charge from anions to cations, so they compare only between sites with like neighbours, and to about 0.03 electron. In our tests such counts followed large changes of a gradient, but not always those of about 10%. In a few test crystals an s electron was worth about +3.6 mm/s of shift, and a p electron −0.4."]}, "run_times": {"this_property": ["Our DFT code, r²SCAN single point with electric field gradients (6 atoms, 2,750 k-points): 17 s on 16 vCPUs (AMD EPYC).", "Our DFT code, r²SCAN single point with electric field gradients (6 atoms, 1,350 k-points): 29 s on 4 vCPUs (AMD EPYC).", "Our DFT code, r²SCAN single point (6 atoms, 630 k-points): 25 s on 4 vCPUs (AMD EPYC).", "Together these used 8.1 vCPU-minutes."]}}